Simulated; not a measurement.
{"formula": "LaY3S6", "space_group": "P2_1/m", "property": "spin–orbit splittings at the band edges", "method": {"name": "r²SCAN with spin–orbit coupling", "program": "dft", "known_error": "In our tests on 11 semiconductors with no atom heavier than tellurium, r²SCAN's split-off energies were typically 5% under the measured ones (in Carrier and Wei, arXiv:cond-mat/0403409), while its gaps are usually too narrow, and its spin splittings have had only one test against measurement (Sakano et al., arXiv:1205.3005)."}, "notes": ["The bands, and so the gap, were made self-consistent with spin–orbit coupling, with no atom moved.", "The crystal has an inversion, which with time reversal keeps every level twofold, so no band's spins are split.", "The remaining notes are on the crystal's structure and ground state.", "The gap in r²SCAN is typically 20 to 30% too narrow, by our tests."], "structure": {"cell": {"a": 11.123, "b": 4.021, "c": 11.392, "beta": 108.74}, "sites": [["La", "2e", 0.0506, 0.25, 0.1949], ["Y", "2e", 0.1614, 0.25, 0.5876], ["Y", "2e", 0.4438, 0.25, 0.333], ["Y", "2e", 0.6795, 0.25, 0.0016], ["S", "2e", 0.1196, 0.25, 0.9628], ["S", "2e", 0.3938, 0.25, 0.5572], ["S", "2e", 0.4776, 0.25, 0.1109], ["S", "2e", 0.7315, 0.25, 0.7709], ["S", "2e", 0.8031, 0.25, 0.2515], ["S", "2e", 0.9179, 0.25, 0.5925]], "relaxed_in": "r²SCAN", "starting_structure": "a calculated one from the Materials Project"}, "values": {"r²SCAN_gap_without_the_coupling_eV": 1.42, "r²SCAN_gap_with_the_coupling_eV": 1.41, "valence_top_at": "Γ", "conduction_bottom_at": "Γ", "valence_spin_splitting_meV": 0, "valence_spin_splitting_coefficient_α_eV_Å": 0, "conduction_spin_splitting_meV": 0, "conduction_spin_splitting_coefficient_α_eV_Å": 0}, "ground_state": {"method": "r²SCAN", "program": "dft", "energy_above_hull_meV_per_atom": 0, "magnetic_order": "none"}, "notes_on_the_results": {"notes": ["Without the coupling, neither edge is a threefold level that lies clear of the other bands, so no split-off energy is given."]}, "run_times": {"this_property": ["r²SCAN+SOC single point with band energies (20 atoms, 20 k-points, with a search for the band edges): 17 min on 16 vCPUs (AMD EPYC)."]}}